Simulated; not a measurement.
{"formula": "CeMoO4Cl", "space_group": "Pc", "property": "relaxed structure and ground state", "method": {"name": "PBE+D3", "program": "dft", "in_general": "The crystal is relaxed with density functional theory in a plane-wave PAW code, using PBE+D3, with spin. That is PBE, a GGA functional, with the D3(BJ) correction for dispersion forces. DFT starts from a learned potential's guess (PET-MAD or PET-OMat) where that lies near the starting structure, and from the starting structure too where the guess goes far. A few collinear magnetic orders are tried wherever a moment survives, and the relaxation keeps the starting symmetry unless such an order lowers it. All this is at 0 K, for perfectly ordered crystals, without zero-point energy, spin–orbit coupling or a Hubbard U.", "caveats": ["The ground state's runs didn't search the filling of the open d or f shell, so a state of lower energy, perhaps with a gap, may have been missed."]}, "notes": ["Ce's 4f electrons are in the valence. Functionals often place such levels poorly, and we haven't tested PBE+D3 on them."], "values": {"volume_Å3_per_atom": 15.39, "density_g_per_cm3": 5.17, "formation_energy_eV_per_atom": -2.489, "band_gap_eV": 0.08, "least_direct_gap_eV": 0.1, "magnetic_order": "antiferromagnetic", "net_spin_moment_μB_per_formula_unit": 0.0, "largest_atomic_spin_moment_μB": 0.69}, "structure": {"cell": {"a": 9.63, "b": 5.865, "c": 7.628, "beta": 90.13}, "sites": [["Ce", "2a", 0, 0.0625, 0], ["Ce", "2a", 0.4218, 0.4373, 0.2483], ["Mo", "2a", 0.5646, 0.0006, 0.0168], ["Mo", "2a", 0.8572, 0.497, 0.7647], ["O", "2a", 0.4718, 0.2739, 0.5366], ["O", "2a", 0.4777, 0.2702, 0.9617], ["O", "2a", 0.5475, 0.0725, 0.2535], ["O", "2a", 0.6766, 0.5047, 0.2488], ["O", "2a", 0.745, 0.0095, 0.502], ["O", "2a", 0.8736, 0.4268, 0.0032], ["O", "2a", 0.9452, 0.2257, 0.2881], ["O", "2a", 0.9496, 0.2301, 0.7128], ["Cl", "2a", 0.1919, 0.4828, 0.9978], ["Cl", "2a", 0.23, 0.014, 0.2514]], "relaxed_in": "PBE+D3", "starting_structure": "a measured one from the Crystallography Open Database", "before_relaxation": {"space_group": "Pc", "cell": {"a": 9.551, "b": 5.793, "c": 7.95, "beta": 90.01}, "sites": [["Ce", "2a", 0, 0.0497, 0], ["Ce", "2a", 0.414, 0.4504, 0.2494], ["Mo", "2a", 0.5642, 0.002, 0.0349], ["Mo", "2a", 0.8492, 0.4941, 0.7833], ["O", "2a", 0.4694, 0.2714, 0.5238], ["O", "2a", 0.4751, 0.2634, 0.9682], ["O", "2a", 0.5465, 0.0702, 0.2514], ["O", "2a", 0.6711, 0.4984, 0.2404], ["O", "2a", 0.7446, 0.0269, 0.5009], ["O", "2a", 0.8568, 0.4391, 0.0015], ["O", "2a", 0.9351, 0.2304, 0.2746], ["O", "2a", 0.9403, 0.239, 0.7199], ["Cl", "2a", 0.1822, 0.4896, 0.9986], ["Cl", "2a", 0.2301, 0.0092, 0.2474]]}}, "measured": ["Measured at 297 K: a = 9.551 Å, b = 5.793 Å, c = 7.950 Å and β = 90.01° (Jiao et al., Dalton Transactions, 2023; COD 7714750). The relaxed volume is 2.0% smaller. In the measured cell, the relaxed fractional coordinates put every atom within 0.15 Å of its measured place. One Mo atom's 4 nearest O in the measured crystal lie at a mean of 1.77 Å, and in the relaxed one the same atoms lie at a mean of 1.83 Å. Either the calculation or the measurement may be at fault, since published coordinates are often much less sure than the cell."], "notes_on_the_results": {"notes": ["Relaxed CeMoO₄Cl: space group Pc, 28 atoms in the primitive cell, 15.39 Å³ per atom, 5.17 g/cm³", "Neighbours: Ce1 and Ce2 have 6 O at 2.39 to 2.49 Å and 3 Cl at 2.93 to 3.09 Å [1 more Cl at 3.85 to 3.87 Å]. Mo1 and Mo2 have 5 O at 1.74 to 2.06 Å [MoO₅ trigonal bipyramid]. O1, O2, O7 and O8 have 1 Mo at 1.84 to 1.85 Å and 2 Ce at 2.39 to 2.46 Å. O3 and O6 have 2 Mo at 1.86 to 2.06 Å (153° apart) and 1 Ce at 2.46 Å. O4 and O5 have 1 Mo at 1.74 Å and 1 Ce at 2.49 Å. Cl1 and Cl2 have 3 Ce at 2.93 to 3.09 Å. The shortest Ce–Mo distance is 3.40 Å, Mo–Mo 3.81 Å and Ce–Ce 3.88 Å.", "DFT ends in this structure both from the starting structure and from a learned potential's guess.", "Formation energy: −2.489 eV per atom, from fcc Ce (space group Fm-3m), bcc Mo (space group Im-3m), O₂ molecules and Cl₂ molecules.", "Magnetism: undecided, since the lowest states are too close to rank with confidence. One has a net moment of 0.9 μB per formula unit, and the results here are for another, which is antiferromagnetic, with no net moment. Spins are opposed in all of the Ce1–Ce1 pairs at 3.88 Å and in all of the Ce2–Ce2 pairs at 3.88 Å. The spins form (001) layers 1.9 Å apart, two up and two down. The moments within atomic spheres, whose radii are about 0.4 of each atom's shortest bond and so grow with it, are Ce1 ±0.68, Ce2 ±0.69 μB.", "This is the lowest state found from 16 collinear starts. On the structure relaxed from parallel spins, rougher runs with fewer k-points give the states these energies in meV per Ce, by the share of pairs that are opposed: parallel, 0; this order (all of Ce1–Ce1 at 3.89 Å, all of Ce2–Ce2 at 3.89 Å, none of Ce1–Ce2 at 4.99 Å and none at 6.29 Å), +0.2; all of Ce1–Ce1 at 3.89 Å, all of Ce2–Ce2 at 3.89 Å, all of Ce1–Ce2 at 4.99 Å and all at 6.29 Å, +0.8. With each relaxed and with the full k-points, this state lies 0.6 meV per Ce below parallel spins. The list leaves out further states, from +1.0 up.", "Band gap (PBE+D3): 0.08 eV, indirect, from the zone-boundary point k = (0.5, 0.5, 0) to a point near k = (0.33, 0.29, 0.11). At their nearest, the two edges' k-points lie 0.26 Å⁻¹ apart. The least direct gap is 0.10 eV, at a point near k = (0.46, 0.41, 0.02). Here k is in the reciprocal axes of the conventional cell."]}, "run_times": {"this_calculation": ["The learned potential PET-MAD, first guess at the structure, which DFT may not use (28 atoms): 16 s on 4 vCPUs (AMD EPYC).", "PBE+D3 single point, 3 runs (28 atoms): from 19 s (48 k-points, light settings) to 3.2 min (24 k-points, spin-polarised) on 4 vCPUs (AMD EPYC), summing to 6.5 min.", "PBE+D3 single point, 17 runs (spin-polarised): from 58 s (28 atoms, 48 k-points, light settings) to 5.5 min (28 atoms, 200 k-points) on 16 vCPUs, summing to 38 min.", "PBE+D3 relaxation, with its SCF unconverged, 2 runs (28 atoms, spin-polarised): 3.3 min (90 k-points) and 3.9 min (24 k-points, 5 steps) on 16 vCPUs (AMD EPYC).", "PBE+D3 relaxation, 6 runs (28 atoms, spin-polarised): from 2.0 min (36 k-points, 2 steps) to 1.9 h (90 k-points, 22 steps) on 16 vCPUs, summing to 2.8 h.", "PBE+D3 single point with band energies, 3 runs (28 atoms, 200 k-points, spin-polarised): from 11 min (bands at 15 k-points) to 15 min (bands at 277 k-points) on 16 vCPUs (AMD EPYC), summing to 38 min.", "s-dftd3, D3 dispersion energies at several volumes (28 atoms): 1 s on 4 vCPUs (AMD EPYC).", "Together these used 68 vCPU-hours."]}}